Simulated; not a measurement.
{"what": "The passage of one Cd atom through monolayer 1T-TiS₂ with no defect.", "series": ["Metals through monolayer 1T-TiS₂ with no defect (the metal changes)", "Cd through openings in monolayer 1T-TiS₂ (the opening changes)", "Cd through sheets with no defect (the sheet changes)"], "method": "Plane-wave PAW DFT in our DFT code, with a smooth cutoff about 390 eV, Gaussian smearing of 0.05 eV, a dipole correction and a search for lower electronic states at each minimum and top. Structures, and every value that names no other method, are from r²SCAN+rVV10 on a shifted 2×2 k-mesh, at its own lattice constant. The values of HSE06+rVV10, rev-vdW-DF2, RPBE are single points at those structures, and not their own minima or saddles. HSE06's rVV10 has our DFT code's own fitted damping. RPBE has no dispersion. Each value under energies includes the change that r²SCAN+rVV10 gave on a shifted 4×4 k-mesh. The periodic cell is neutral, with one guest, and the sheet free-standing, with no substrate, metal film or field. Energies are static, with no zero-point or thermal terms, and with collinear spin and no spin–orbit coupling.", "search": "The learned potential PET-MAD-S 1.6 proposed the structures: it dropped the atom on up to ten spots of each face (or of one, where they're alike) and put it at 16 random places in the sheet, all within 2.3 Å of the cell's middle, and relaxed 10 ways through, of which 2 had their minima relaxed in DFT. The minima and tops given here were then relaxed in r²SCAN+rVV10, with every atom free and the cell fixed, the tops by a climbing elastic band. The atom was also dropped on any of the usual sites that those lacked in r²SCAN+rVV10 itself. The path is the lowest over all those hops, which may be joined through copies by symmetry. Hops that looked far lower than the highest weren't climbed. No path was tried on which the atom stays behind in place of one of the sheet's, so a lower route may exist. The landings and the path were chosen on the coarser k-mesh. In choosing the deepest minimum, one more within 0.15 eV of the lowest was also compared on the finer one.", "lab_check": "The barriers are unchecked, as we found no measured one for a metal's passage through a known opening. Against related measurements, mostly on supported sheets or bulk crystals, r²SCAN+rVV10 missed two of our marks. Taking a top under the free atom's energy plus 0.3 eV as passable, it gave 4 of 5 reported outcomes (3 of them inferred with DFT's help), but not the only one that was blocked, Au at bilayer silica. For K on graphene it gave a binding 46% (0.46 eV) stronger, and a height just over 7% lower, than those on graphite, against marks of 25% and 7%. It met our marks on 6 bond lengths in graphene's holes (1.2% off on average; 4 are EXAFS fits of N-doped carbon powders) and on adatoms' sites and magnetism (5 of 6 right, but not Co's site).", "known_errors": "The search can miss a lower path or minimum. A second one, with other random starts and twice the effort, moved 5 of 58 random cases' barriers by over 0.1 eV: one down by 0.4 eV (53%), and four up by 8 to 14%. Another learned potential led DFT to a barrier over 0.1 eV lower in 2 of 27 (by 4 to 5%), and to such a deeper minimum in 1 of 28 (by 7% of its binding). Cells about twice as large moved 10 barriers by 0.05 eV on average (1.5% of their mean, but 45% of the smallest), and their binding energies by up to 7%, though the cases that depend most on the k-mesh weren't among them. In 4 cases VASP, on the same structures, differed by up to 0.02 eV in the barrier (at most 8%) and up to 0.13 eV in the binding energy (29% of that one).", "definitions": "A minimum counts if the guest has pulled none of the sheet's atoms from its place, or else only where no other was found. A landing is the lowest such one that an atom dropped from that side relaxed into, which can lie within the sheet, or at which the proposed paths stopped at over 1.9 Å from the middle on that side, if the way from there has the same top. A barrier is the path's top over that landing, so it leaves out the energy to get away again afterwards. The binding energy is the free atom's and the empty sheet's, less that of the deepest minimum that counts, which needn't lie on the path. A height is over the sheet's middle plane, as that lies about the atom. The solid metal is hcp Cd.", "empty_sheet": {"cell": "Ti16S32", "unstrained_lattice_constant_A": 3.411, "faces_are_alike": true, "widest_straight_channel_radius_to_the_nuclei_A": 1.14, "cell_moment_muB": {"r²SCAN+rVV10": 0.0, "HSE06+rVV10": 0.0, "rev-vdW-DF2": 0.0, "RPBE": 0.0}, "work_function_of_the_upper_face_eV": 5.98}, "free_atom_moment_muB": {"r²SCAN+rVV10": 0.0, "HSE06+rVV10": 0.0, "rev-vdW-DF2": 0.0, "RPBE": 0.0}, "energies": {"barrier_from_above_eV": {"r²SCAN+rVV10": 3.13, "HSE06+rVV10": 2.82, "rev-vdW-DF2": 3.13, "RPBE": 3.13}, "binding_energy_eV": {"r²SCAN+rVV10": 0.66, "HSE06+rVV10": 0.37, "rev-vdW-DF2": 0.31, "RPBE": -0.13}, "top_over_the_free_atom_eV": {"r²SCAN+rVV10": 2.48, "HSE06+rVV10": 2.45, "rev-vdW-DF2": 2.82, "RPBE": 3.27}, "deepest_minimum_over_the_solid_metal_eV": {"r²SCAN+rVV10": 0.67}, "top_over_the_solid_metal_eV": {"r²SCAN+rVV10": 3.8}}, "agreement": {"barrier_from_above": "The 4 functionals span 0.31 eV (10% of r²SCAN+rVV10's value), and agree on the sign.", "binding_energy": "The 4 functionals span 0.79 eV (120% of r²SCAN+rVV10's value), and differ in sign.", "top_over_the_free_atom": "The 4 functionals span 0.82 eV (33% of r²SCAN+rVV10's value), and agree on the sign."}, "rates": {"about": "log₁₀ of the passages a second of an atom at the upper landing, by Arrhenius's law with an assumed, and not calculated, attempt frequency of 10¹³ per second. It leaves out getting away on the far side, and the atom's leaving by easier ways.", "at_100_C": {"r²SCAN+rVV10": -29.3, "HSE06+rVV10": -25.1, "rev-vdW-DF2": -29.3, "RPBE": -29.3, "spread_in_decades": 4.2}, "at_400_C": {"r²SCAN+rVV10": -10.4, "HSE06+rVV10": -8.1, "rev-vdW-DF2": -10.4, "RPBE": -10.4, "spread_in_decades": 2.3}}, "landing_from_above": {"height_A": 3.26, "nearest_neighbours_A": {"S": [2.69, 2.69, 2.69]}, "guest_hirshfeld_moment_muB": 0.58, "guest_bader_charge_e": 0.67, "largest_move_of_a_sheet_atom_A": 0.1, "cell_moment_muB": {"r²SCAN+rVV10": 0.95, "HSE06+rVV10": 1.0, "rev-vdW-DF2": 0.52, "RPBE": 0.76}, "about_the_moments": "On the finer k-mesh r²SCAN+rVV10 gives the cell 0.52 μB, so these moments, and the splitting of any levels, come partly from the coarser one.", "work_function_of_the_upper_face_eV": 5.25}, "top_of_the_path": {"height_A": 0.17, "nearest_neighbours_A": {"S": [2.39, 2.66, 2.66], "Ti": [2.53, 2.81, 2.83]}, "guest_hirshfeld_moment_muB": 0.0, "guest_bader_charge_e": 0.76, "sheet_bonds_opened": ["S–Ti from 2.45 to 3.82 Å", "S–Ti from 2.45 to 4.74 Å", "S–Ti from 2.39 to 3.79 Å"], "largest_move_of_a_sheet_atom_A": 1.34, "cell_moment_muB": {"r²SCAN+rVV10": 0.01, "HSE06+rVV10": 0.0, "rev-vdW-DF2": 1.78, "RPBE": 1.93}, "work_function_of_the_upper_face_eV": 5.72, "energy_of_bending_the_sheet_alone_eV": 4.15}, "path": {"about": "From above to below, in r²SCAN+rVV10, without the finer mesh. Energies count from the landing from above, and the images' include the smearing's entropy.", "steps": [{"minimum_eV": 0.0, "height_A": 3.26, "nearest_neighbours_A": {"S": [2.69, 2.69, 2.69]}}, {"hop": "not climbed, as it looked far lower than the highest"}, {"minimum_eV": 0.03, "height_A": 3.33, "nearest_neighbours_A": {"S": [2.7, 2.7, 2.7], "Ti": [3.42]}}, {"hop": "climbed", "top_eV": 3.16, "images_height_A": [3.33, 2.85, 2.39, 1.46, 0.17, -0.93, -1.78, -2.79, -3.26], "images_eV": [0.03, 0.58, 1.4, 2.35, 3.16, 2.66, 1.77, 0.68, 0.0], "images_cell_moment_muB": [1.0, 1.1, 2.0, 2.0, 2.0, 2.0, 2.0, 1.1, 0.9]}, {"minimum_eV": 0.0, "height_A": -3.26, "nearest_neighbours_A": {"S": [2.69, 2.69, 2.69]}}], "higher_paths_tops_eV": [3.19]}, "structures": {"about": "Cartesian positions in Å, from r²SCAN+rVV10, of the guest and of 24 of the sheet's atoms about its way.", "cell": [[13.645, 0.0, 0.0], [-6.822, 11.817, 0.0], [0.0, 0.0, 17.0]], "empty": ["Ti -0.84 1.50 0.00", "S 0.86 0.50 1.41", "S -0.86 -0.50 -1.41", "S -0.86 3.44 1.41", "S -2.55 2.47 -1.41", "Ti 2.57 -4.41 0.00", "Ti 0.84 -1.50 0.00", "S 2.55 -2.47 1.41", "S 0.86 -3.44 -1.41", "Ti 2.54 1.45 0.00", "S 4.26 0.49 1.41", "S 2.56 -0.49 -1.41", "Ti 0.87 4.46 0.00", "S 2.56 3.45 1.41", "S 0.85 2.45 -1.41", "Ti 4.28 -1.45 0.00", "S 4.27 2.47 -1.41", "Ti -4.28 1.45 0.00", "S -2.56 0.49 1.41", "S -4.26 -0.49 -1.41", "Ti -0.87 -4.46 0.00", "Ti -2.54 -1.45 0.00", "S -0.85 -2.45 1.41", "S -2.56 -3.45 -1.41"], "landing_from_above": ["Cd -0.86 -0.49 3.23", "Ti -0.85 1.51 -0.08", "S 0.85 0.49 1.39", "S -0.85 -0.50 -1.43", "S -0.86 3.43 1.40", "S -2.58 2.47 -1.41", "Ti 2.57 -4.43 -0.01", "Ti 0.88 -1.50 -0.08", "S 2.54 -2.45 1.40", "S 0.85 -3.47 -1.42", "Ti 2.60 1.50 0.02", "S 4.26 0.49 1.43", "S 2.58 -0.48 -1.42", "Ti 0.85 4.45 0.00", "S 2.55 3.45 1.43", "S 0.88 2.47 -1.41", "Ti 4.27 -1.48 -0.01", "S 4.28 2.46 -1.39", "Ti -4.31 1.50 0.01", "S -2.56 0.49 1.39", "S -4.28 -0.48 -1.41", "Ti -0.86 -4.48 0.02", "Ti -2.59 -1.49 -0.08", "S -0.85 -2.45 1.39", "S -2.55 -3.47 -1.41"], "top_of_the_path": ["Cd 0.84 -0.07 0.16", "Ti -0.92 2.02 0.85", "S 0.85 1.08 2.26", "S -0.80 -0.70 -1.83", "S -0.96 3.94 1.93", "S -2.32 2.44 -1.05", "Ti 2.61 -4.69 -0.26", "Ti 0.86 -2.27 -1.10", "S 2.34 -2.52 0.85", "S 0.85 -4.19 -2.10", "Ti 2.62 2.01 0.84", "S 4.21 0.31 1.43", "S 2.51 -0.69 -1.82", "Ti 0.85 4.77 0.29", "S 2.66 3.93 1.93", "S 0.85 2.50 -0.73", "Ti 4.14 -1.52 -0.32", "S 4.03 2.44 -1.05", "Ti -4.19 1.43 0.07", "S -2.50 0.31 1.42", "S -4.25 -0.40 -1.49", "Ti -0.91 -4.69 -0.27", "Ti -2.44 -1.52 -0.33", "S -0.63 -2.52 0.85", "S -2.64 -3.56 -1.63"]}, "run_times": ["relaxation with r²SCAN+rVV10 in our DFT code (3 atoms): 6 s on 8 vCPUs (AMD EPYC).", "starting structures, relaxed by the learned potential PET-MAD-S 1.6 (48 atoms): 31 s on 4 vCPUs (AMD EPYC).", "r²SCAN+rVV10 relaxations in our DFT code, with searches for lower electronic states, 7 runs (48 to 49 atoms): 81 to 299 s each on 16 vCPUs (AMD EPYC, AMD EPYC 9755).", "a search for resting places and paths, by the learned potential PET-MAD-S 1.6 (49 atoms): 538 s on 8 vCPUs (Intel Xeon).", "r²SCAN+rVV10 climbing elastic band in our DFT code, with a search for lower electronic states at its top, 2 runs (49 atoms): 1,375 to 1,444 s each on 16 vCPUs (AMD EPYC).", "single points in our DFT code, with searches for lower electronic states, by r²SCAN+rVV10, rev-vdW-DF2, RPBE, 5 runs (1 to 49 atoms): 16 to 1,295 s each on 16 vCPUs (AMD EPYC, Intel Xeon, Intel Xeon 6975P-C).", "HSE06+rVV10 single point in our DFT code, started from r²SCAN+rVV10's, with searches for lower electronic states, 3 runs (1 to 49 atoms): 13 to 52 s each on one H100.", "single points in our DFT code, with searches for lower electronic states, by r²SCAN+rVV10 (48 atoms): 344 s on 16 vCPUs (Intel Xeon).", "HSE06+rVV10 single point in our DFT code, started from r²SCAN+rVV10's, with searches for lower electronic states (48 atoms): 39 s on one H200.", "r²SCAN+rVV10 relaxation of the solid metal in our DFT code (2 atoms): 7 s on 8 vCPUs (AMD EPYC)."]}